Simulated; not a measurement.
{"reaction": "Ru(EtCp)2 + H2O → Ru(EtCp)(OH) + EtCpH", "what": "Exchange of EtCp in bis(ethylcyclopentadienyl)ruthenium with H2O, in the gas", "ligands": {"EtCp": "ethylcyclopentadienyl", "OH": "hydroxo"}, "about": "Each species is calculated as one uncharged molecule in vacuum, in its lowest form found, whatever its form in a real solid, liquid or vapour. Molecules are chosen to fill series, and some have never been made.", "series": ["Exchange of EtCp in M(EtCp)2 with H2O, in the gas", "Exchange of X in RuX2 with H2O, in the gas", "Exchange of EtCp in Ru(EtCp)2 with a co-reactant, in the gas"], "method": {"program": "The DFT code, in Gaussian basis sets, with all electrons and scalar relativity (X2C).", "structures": "Shapes, conformers and spins were searched with the learned potential OrbMol-v2. The lowest few of each spin were then relaxed in PBE0-D3(BJ), which also gave the harmonic vibrations. That used x2c-TZVPPall on C and H, and the energies' basis on other atoms.", "energies": "Single points on those structures, each with a search for lower electronic states, in x2c-TZVPPall (quadruple zeta from K on) with added diffuse functions, and with no counterpoise correction. Open shells are unrestricted, and so is a singlet where that lowers it. Each species has the spin that is lowest in ωB97M-V, which is the main method. ωB97M(2) is a double hybrid. Its second-order term can fail badly for a partly filled d shell, above all in the first row.", "CCSD(T)": "On restricted Hartree–Fock orbitals, in x2c-TZVPPall, plus MP2's change on going to x2c-QZVPPall with added diffuse functions. Hf to Hg instead have cc-pwCVTZ-PP and cc-pwCVQZ-PP, with core potentials. The valence is correlated, with any shells just under it, and the rest is frozen. It isn't extrapolated to a complete basis.", "thermal_terms": "An ideal gas at 1 bar, of rigid rotors with PBE0-D3(BJ)'s unscaled harmonic vibrations. The entropy of modes under about 100 cm⁻¹ is damped by Grimme's formula. Only one conformer counts, so entropies and free energies of floppy molecules are rough. All the methods share these terms, and the spin–orbit shift.", "charges_and_bond_orders": "Intrinsic charges and spin populations come from the DFT code's own form of intrinsic atomic orbitals, and bond orders are Wiberg–Mayer indices in similar orbitals.", "spin_orbit_coupling": "Its shift is that of self-consistent two-component PBE0, in a triple-zeta basis with spin–orbit core potentials on heavy atoms. A light degenerate radical has its first-order lowering instead, and a free F, Cl or Br atom has its hydride's shift plus that lowering (an atom's from the DFT code's built-in PBE atom)."}, "check_against_measurements": "This reaction counts as unchecked, as the check had too few cases like it. On 30 measured exchange enthalpies (nearly all the mean, per ligand, of replacing all of a centre's halides, methyls or hydrides with HF or water), ωB97M-V is off by a mean of 5 kJ/mol (11%), and passes the marks that were set beforehand.", "check_of_the_search": "Of 139 random reactions that were searched again, with 2.5 times the effort and other random starts, 0 of 263 species and 2 of 32 saddles came out over 4 kJ/mol lower. The largest fall in a barrier was 41 kJ/mol (13%). The reaction enthalpies moved by a mean of 0.1 kJ/mol (0.04%). That leaves out 1 whose repeat hadn't ended.", "products_less_reactants": {"enthalpy_at_298_K_kJ_per_mol": {"ωB97M-V": 271.2, "PBE0-D3(BJ)": 269.7, "r²SCAN-D4": 250.9, "ωB97M(2)": 295.1, "CCSD(T)": 283.3}, "agreement": "The 5 values agree on its sign. They span 44 kJ/mol, or 16% of ωB97M-V's.", "its_parts_kJ_per_mol": {"ωB97M-V electronic energy": 274.7, "spin–orbit shift": -0.4, "PBE0-D3(BJ) zero-point energy": -1.0, "heating to 298 K": -2.2}, "PBE0-D3(BJ)_entropy_at_298_K_J_per_mol_K": 68, "ωB97M-V_Gibbs_energy_at_1_bar_kJ_per_mol": {"298 K": 251, "500 K": 237, "700 K": 224}, "D3(BJ)_dispersion's_part_of_PBE0's_value_kJ_per_mol": 22.4}, "barrier": {"path": "One step, in the reactant's spin, in which one molecule of the co-reactant binds to the centre, and passes a hydrogen to the leaving ligand's donor atom. No other mechanism was searched, and one may be faster. Any complex of the two reactants isn't calculated here. Where a Lewis acid meets a base such as NH3 or H2O, the barrier from their complex can be higher by 100 kJ/mol or more.", "search": "It's the lowest found in 40 tries with the learned potential OrbMol-v2, refined in PBE0-D3(BJ). Only the potential's own saddle, which lies close by, was followed downhill to both sides.", "check_against_measurements": "This kind of step is unchecked, as the check had no such case. A check on 9 measured activation energies (of β-hydride elimination from alkyls of B, Al and Ga, and of the decay of SiH4, Si2H6 and GeH4) missed its marks, as only 5 gave a saddle in PBE0. With ωB97M-V added for such saddles, 9 of the same cases give one, and ωB97M-V is off by a mean of 10 kJ/mol (6.3%), and most on Si2H6, whose saddle lies under its products. Its changes between like molecules are 83% off, and too few are clear for a verdict.", "notes": ["In enthalpy the saddle lies below the separate products, so parting those takes more than this barrier."], "from_the_separate_reactants_to_the_saddle_without_tunnelling": {"enthalpy_at_298_K_kJ_per_mol": {"ωB97M-V": 210.7, "PBE0-D3(BJ)": 195.8, "r²SCAN-D4": 167.2, "ωB97M(2)": 212.2, "CCSD(T)": 212.2}, "agreement": "The 5 values agree on its sign. They span 45 kJ/mol, or 21% of ωB97M-V's.", "its_parts_kJ_per_mol": {"ωB97M-V electronic energy": 221.5, "spin–orbit shift": -0.3, "PBE0-D3(BJ) zero-point energy": -6.6, "heating to 298 K": -3.9}, "PBE0-D3(BJ)_entropy_at_298_K_J_per_mol_K": -138, "ωB97M-V_Gibbs_energy_at_1_bar_kJ_per_mol": {"298 K": 252, "500 K": 281, "700 K": 310}, "D3(BJ)_dispersion's_part_of_PBE0's_value_kJ_per_mol": -8.2}, "saddle_in_PBE0-D3(BJ)": {"imaginary_wavenumber_cm⁻¹": 1107, "breaking": [{"bond": "O–H", "length_Å": 1.309, "order": 0.34}, {"bond": "Ru–C", "length_Å": 2.908, "order": 0.03}], "forming": [{"bond": "C–H", "length_Å": 1.293, "order": 0.5}, {"bond": "Ru–O", "length_Å": 2.114, "order": 0.39}], "moving_hydrogen's_intrinsic_charge_e": 0.28, "centre's_intrinsic_charge_e": 0.69, "atoms_Å": "Ru 0.000 0.000 0.000; C 1.729 -0.874 0.925; C 0.994 -1.900 0.274; C 0.393 -3.112 0.904; C -0.089 -2.893 2.328; C 0.921 -1.547 -1.116; C 1.627 -0.318 -1.305; C 2.140 0.095 -0.042; H 1.931 -0.826 1.984; H -0.444 -3.442 0.285; H 1.134 -3.920 0.878; H 0.729 -2.603 2.990; H -0.527 -3.808 2.731; H -0.847 -2.110 2.346; H 0.440 -2.127 -1.889; H 1.753 0.199 -2.244; H 2.726 0.979 0.154; C -2.430 1.578 0.255; C -1.677 1.689 1.486; C -2.250 1.403 2.830; C -1.235 1.304 3.954; C -0.350 1.991 1.196; C -0.209 2.161 -0.226; C -1.438 1.824 -0.801; H -3.448 1.949 0.181; H -2.990 2.179 3.061; H -2.820 0.471 2.760; H -0.688 2.240 4.085; H -0.507 0.516 3.747; H -1.725 1.071 4.900; H 0.431 2.152 1.924; H 0.650 2.581 -0.729; H -1.668 1.902 -1.854; O -1.908 -0.874 0.250; H -2.511 0.288 0.249; H -2.154 -1.314 -0.566"}}, "rates": {"method": "Transition-state theory for this one path, with no tunnelling or recrossing, for a free precursor molecule in 100 Pa of the co-reactant. It's capped where the step or its reverse would outrun the collisions of hard spheres 5 Å across. Where the two bind by over about 90 kJ/mol, most of the precursor can be held as their complex, and reacts more slowly than this. It's the forward rate alone, in the high-pressure limit, so a small molecule at a reactor's pressure can be far slower, and a surface far faster. The rates aren't checked against measurements, and an error of 10 kJ/mol changes one 8-fold at 300 °C. The methods share their entropies, whose error can be tenfold too, and isn't in the spread.", "200 °C": {"log10_of_the_rate_per_s": {"ωB97M-V": -20.6, "PBE0-D3(BJ)": -19.6, "r²SCAN-D4": -17.5, "ωB97M(2)": -22.4, "CCSD(T)": -21.0}, "spread_across_methods_in_powers_of_ten": 4.9, "in_ωB97M-V": {"set_by": "the saddle", "ΔH_kJ_per_mol": 211, "log10_of_the_prefactor_of_exp(−ΔH/RT)_per_s": 2.7}}, "300 °C": {"log10_of_the_rate_per_s": {"ωB97M-V": -16.5, "PBE0-D3(BJ)": -15.1, "r²SCAN-D4": -12.7, "ωB97M(2)": -16.7, "CCSD(T)": -16.6}, "spread_across_methods_in_powers_of_ten": 4.0, "in_ωB97M-V": {"set_by": "the saddle", "ΔH_kJ_per_mol": 212, "log10_of_the_prefactor_of_exp(−ΔH/RT)_per_s": 2.8}}, "400 °C": {"log10_of_the_rate_per_s": {"ωB97M-V": -13.6, "PBE0-D3(BJ)": -12.5, "r²SCAN-D4": -10.2, "ωB97M(2)": -13.7, "CCSD(T)": -13.7}, "spread_across_methods_in_powers_of_ten": 3.5, "in_ωB97M-V": {"set_by": "the saddle", "ΔH_kJ_per_mol": 213, "log10_of_the_prefactor_of_exp(−ΔH/RT)_per_s": 2.9}}}, "species": [{"species": "Ru(EtCp)2", "name": "bis(ethylcyclopentadienyl)ruthenium", "formula": "C14H18Ru", "spin": "singlet", "spins_tried": ["singlet", "triplet", "quintet"], "starts_relaxed": {"by the learned potential": 54, "by DFT, until clearly higher": 5}, "in_PBE0-D3(BJ)": {"bonds_to_the_centre": [{"ligand": "EtCp", "count": 2, "binds": "by 5 of its 5 possible donor atoms", "distances_Å": {"Ru–C": [2.169, 2.17, 2.171, 2.172, 2.181]}, "sum_of_those_bonds'_orders": 1.71, "ligand's_intrinsic_charge_e": -0.29}], "angles_degrees": {"EtCp–Ru–EtCp": [180]}, "centre's_charge_e": {"intrinsic": 0.57, "Bader": 0.61}, "dipole_moment_D": 0.52, "highest_filled_level_eV": -5.86, "orbital_gap_eV": 5.69, "zero_point_energy_kJ_per_mol": 742.2, "entropy_at_298_K_J_per_mol_K": 488, "strongest_harmonic_infrared_bands_[cm⁻¹,km/mol]": [[428, 24], [825, 49], [3027, 69], [3053, 46], [3128, 109]], "atoms_Å": "Ru 0.000 0.000 0.000; C 2.101 -0.539 0.054; C 1.407 -1.304 1.040; C 1.690 -1.350 2.506; C 2.319 -0.083 3.059; C 0.441 -2.095 0.348; C 0.542 -1.825 -1.046; C 1.571 -0.860 -1.227; H 2.897 0.163 0.246; H 0.759 -1.564 3.038; H 2.354 -2.199 2.707; H 3.302 0.098 2.621; H 2.449 -0.151 4.140; H 1.694 0.785 2.840; H -0.244 -2.790 0.809; H -0.054 -2.273 -1.825; H 1.894 -0.444 -2.169; C -2.095 0.506 0.251; C -1.359 1.044 1.350; C -1.585 0.773 2.802; C -2.197 -0.586 3.094; C -0.418 1.969 0.807; C -0.575 2.004 -0.608; C -1.615 1.096 -0.952; H -2.886 -0.224 0.319; H -0.633 0.873 3.330; H -2.237 1.557 3.206; H -1.585 -1.383 2.670; H -3.197 -0.672 2.666; H -2.284 -0.751 4.169; H 0.287 2.553 1.379; H -0.008 2.612 -1.295; H -1.976 0.891 -1.947"}}, {"species": "H2O", "name": "water", "formula": "H2O", "smiles": "O", "spin": "singlet"}, {"species": "Ru(EtCp)(OH)", "name": "(ethylcyclopentadienyl)(hydroxo)ruthenium", "formula": "C7H10ORu", "spin": "singlet", "spins_tried": ["singlet", "triplet", "quintet"], "starts_relaxed": {"by the learned potential": 50, "by DFT, until clearly higher": 7}, "in_PBE0-D3(BJ)": {"bonds_to_the_centre": [{"ligand": "EtCp", "count": 1, "binds": "by 5 of its 5 possible donor atoms", "distances_Å": {"Ru–C": [2.072, 2.089, 2.109, 2.134, 2.165]}, "sum_of_those_bonds'_orders": 2.38, "ligand's_intrinsic_charge_e": -0.14}, {"ligand": "OH", "count": 1, "distances_Å": {"Ru–O": 1.873}, "bond_order": 0.79, "relaxed_force_constant_N_per_m": 325, "ligand's_intrinsic_charge_e": -0.46}], "angles_degrees": {"EtCp–Ru–O": [158]}, "centre's_charge_e": {"intrinsic": 0.59, "Bader": 0.76}, "dipole_moment_D": 1.82, "highest_filled_level_eV": -5.76, "orbital_gap_eV": 4.68, "zero_point_energy_kJ_per_mol": 405.6, "entropy_at_298_K_J_per_mol_K": 405, "strongest_harmonic_infrared_bands_[cm⁻¹,km/mol]": [[519, 28], [616, 200], [856, 37], [3129, 50], [3893, 65]], "atoms_Å": "Ru 0.000 0.000 0.000; C -0.155 -1.350 -1.564; C -1.109 -1.685 -0.543; C -1.207 -2.960 0.225; C 0.131 -3.613 0.527; C -2.009 -0.575 -0.437; C -1.626 0.420 -1.367; C -0.473 -0.044 -2.055; H 0.659 -1.972 -1.905; H -1.741 -2.759 1.158; H -1.837 -3.655 -0.343; H 0.764 -2.936 1.103; H 0.664 -3.877 -0.388; H -0.007 -4.530 1.103; H -2.822 -0.501 0.268; H -2.085 1.389 -1.485; H 0.075 0.501 -2.810; O 1.489 0.084 1.133; H 2.248 -0.474 1.303"}}, {"species": "EtCpH", "name": "1-ethylcyclopentadiene", "formula": "C7H10", "smiles": "CCC1=CC=CC1", "spin": "singlet"}], "run_times": ["search over shapes, conformers and spins, with the learned potential OrbMol-v2, 4 runs (3 to 33 atoms): 13 to 311 s each on 4 vCPUs (AMD EPYC).", "PBE0-D3(BJ) relaxations and vibrations, in the DFT code (33 atoms): 688 s on 16 vCPUs (AMD EPYC).", "single points in four functionals, with PBE0's charges and bond orders, in the DFT code, 2 runs (33 to 36 atoms): 312 to 611 s each on 16 vCPUs (AMD EPYC).", "PBE0-D3(BJ) relaxations and vibrations, in the DFT code (3 atoms): 7 s on 4 vCPUs (AMD EPYC).", "single points in four functionals, with PBE0's charges and bond orders, in the DFT code (3 atoms): 13 s on 4 vCPUs (AMD EPYC).", "PBE0-D3(BJ) relaxations and vibrations, in the DFT code, 2 runs (17 to 19 atoms): 26 to 897 s each on 8 vCPUs (AMD EPYC).", "single points in four functionals, with PBE0's charges and bond orders, in the DFT code, 2 runs (17 to 19 atoms): 40 to 559 s each on 8 vCPUs (AMD EPYC).", "PBE0 single points without and with spin–orbit coupling, in the DFT code, 2 runs (33 to 36 atoms): 17 to 33 s each on 16 vCPUs (AMD EPYC).", "CCSD(T) in a triple-zeta basis, and MP2 in a quadruple-zeta one, in the DFT code (33 atoms): 142 s on one H200.", "PBE0 single points without and with spin–orbit coupling, in the DFT code, 2 runs (3 to 17 atoms): 3 to 6 s each on 4 vCPUs (AMD EPYC).", "CCSD(T) in a triple-zeta basis, and MP2 in a quadruple-zeta one, in the DFT code (3 atoms): 3 s on 4 vCPUs (AMD EPYC).", "PBE0 single points without and with spin–orbit coupling, in the DFT code (19 atoms): 25 s on 8 vCPUs (AMD EPYC).", "CCSD(T) in a triple-zeta basis, and MP2 in a quadruple-zeta one, in the DFT code (19 atoms): 378 s on 32 vCPUs (AMD EPYC).", "CCSD(T) in a triple-zeta basis, and MP2 in a quadruple-zeta one, in the DFT code (17 atoms): 94 s on 16 vCPUs (AMD EPYC).", "search for the saddle point, with the learned potential OrbMol-v2 (36 atoms): 1,342 s on 4 vCPUs (AMD EPYC).", "PBE0-D3(BJ) saddle search and vibrations, in the DFT code (36 atoms): 417 s on 16 vCPUs (AMD EPYC).", "CCSD(T) in a triple-zeta basis, and MP2 in a quadruple-zeta one, in the DFT code (36 atoms): 228 s on one H100."]}